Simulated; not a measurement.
{"formula": "Ca2AcBiO6", "space_group": "R3", "property": "Bader charges", "method": {"name": "r²SCAN, with Bader's analysis of the density", "program": "our DFT code", "known_error": "In our tests on over 100 crystals, our DFT code's and VASP's mean charges of an element differed by 0.01 e in the median, and by about 0.3 e at most, in perchlorates, where our DFT code's match a calculation with all the electrons."}, "notes": ["A Bader charge is not an oxidation state: in a salt it's usually smaller, and in an alloy it also counts how the atoms share the space.", "Our own script averages the atoms' charges, and gives any maximum of the density on a bond between two like atoms of a non-metal or metalloid to those atoms.", "The values leave out spin–orbit coupling.", "The remaining notes are on the crystal's structure and ground state.", "The gap in r²SCAN is typically 20 to 30% too narrow, by our tests."], "structure": {"cell": {"a": 5.919, "c": 15.51}, "sites": [["Ca", "3a", 0, 0, 0], ["Ca", "3a", 0, 0, 0.4924], ["Bi", "3a", 0, 0, 0.7031], ["Ac", "3a", 0, 0, 0.2196], ["O", "9b", 0.0137, 0.7346, 0.6115], ["O", "9b", 0.0348, 0.3308, 0.7686]], "relaxed_in": "r²SCAN", "starting_structure": "a calculated one from the Alexandria database"}, "values": {"mean_charges_e": {"Ca": 1.59, "Bi": 2.54, "Ac": 2.27, "O": -1.33}, "mean_basin_volumes_Å3": {"Ca": 12.2, "Bi": 13.4, "Ac": 22.5, "O": 16.1}}, "ground_state": {"method": "r²SCAN", "program": "our DFT code", "energy_above_hull_meV_per_atom": 46, "magnetic_order": "none"}, "run_times": {"this_property": ["Our DFT code, r²SCAN single point with Bader charges (10 atoms, 320 k-points): 32 s on 4 vCPUs (Intel Xeon)."]}}